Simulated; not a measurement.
{"formula": "YRh", "space_group": "Pm-3m", "property": "relaxed structure and formation energy", "method": {"name": "r²SCAN", "program": "dft", "known_error": "On alloys and other crystals with few anions or none in our tests, it missed measured formation enthalpies by 0.05 eV per atom and volumes by 1.5% on average."}, "notes": ["A learned potential took the relaxation's first steps, and DFT finished it. No distortion of lower symmetry was looked for, except any that an order of spins or orbitals brings, so the crystal may be unstable against one.", "The hull is built from a list of measured and predicted phases of these elements, in the same method. Most of those were relaxed by a learned potential and then loosely by DFT, which in a few left the potential's cell as it was.", "In our tests the cohesive energies of 22 transition metals missed by 0.4 eV per atom on average, and a compound carries its elements' errors in proportion.", "The states at the Fermi level are averaged over about 0.1 eV.", "The formation energy is relative to hcp Y (ferromagnetic in r²SCAN, unlike the real metal; the moments lower it by about 40 meV per atom) and fcc Rh."], "values": {"formation_energy_eV_per_atom": -0.874, "energy_above_hull_meV_per_atom": 0, "cohesive_energy_eV_per_atom": 5.65, "band_gap_eV": 0.0, "states_at_fermi_level_per_eV_per_atom": 0.44, "unenhanced_sommerfeld_coefficient_mJ_per_K2_per_mol_of_atoms": 1.03, "density_g_per_cm3": 7.99, "volume_Å3_per_atom": 19.93, "magnetic_order": "none", "dimensions_of_bonding": 3, "is_polar": false, "nearest_neighbours_Å": {"Y–Rh": 2.96}, "neighbours": {"Y": "8 Rh at 2.96 Å and 6 Y at 3.42 Å", "Rh": "8 Y at 2.96 Å and 6 Rh at 3.42 Å"}, "lowest_mixture_of_other_formulas": [{"formula": "Y5Rh4", "space_group": "Pnma", "share_of_atoms": 0.75, "formation_energy_eV_per_atom": -0.8, "structure_is_by_analogy": true}, {"formula": "YRh2", "space_group": "Fd-3m", "share_of_atoms": 0.25, "formation_energy_eV_per_atom": -0.774, "structure_is_from": "the Materials Project"}], "energy_above_that_mixture_meV_per_atom": -81}, "measured": ["Measured at an unlisted temperature: a = 3.407 Å (Dwight et al., Acta Crystallographica 18, 835, 1965; COD 2310893). The relaxed volume is 0.8% larger.", "The measured enthalpy of formation is −0.789 ± 0.035 eV per atom, by direct-synthesis calorimetry, taken here to be of the form with space group Pm-3m (Selhaoui and Kleppa, Journal de Chimie Physique et de Physico-Chimie Biologique, 1993).", "A measured enthalpy of formation is usually for about 298 K, and from the elements in their standard states. It includes zero-point motion and the heat that the compound and its elements take up from 0 K, which a calculated formation energy leaves out.", "Measured: formation enthalpy -152 kJ/mol (298 K, high temperature calorimetry).", "Measured: formation enthalpy -152 kJ/mol, or -0.789 eV/atom.", "Measured: volume 19.77 Å³/atom (diffraction)."], "structure": {"cell": {"a": 3.416}, "sites": [["Y", "1a", 0, 0, 0], ["Rh", "1b", 0.5, 0.5, 0.5]], "relaxed_in": "r²SCAN", "before_relaxation": {"source": "a measured one from the Crystallography Open Database", "space_group": "Pm-3m", "cell": {"a": 3.407}, "sites": [["Y", "1a", 0, 0, 0], ["Rh", "1b", 0.5, 0.5, 0.5]]}}, "notes_on_the_results": {"notes": ["Learned potentials relaxed some other structures of this formula and put them higher, and DFT didn't calculate them. The nearest is in space group Cmcm, and is estimated to lie about 80 meV per atom higher.", "The relaxed crystal is itself among the listed phases, one from the Materials Project, and the Materials Project or the COD lists a sample in its space group.", "No lower state came from starting with parallel spins."]}, "run_times": {"relaxation_and_ground_state": ["r²SCAN single point, 4 runs (2 atoms): from 2 s (1,372 k-points, light settings) to 4 s (1,372 k-points, spin-polarised, light settings) on 4 vCPUs, summing to 13 s.", "r²SCAN relaxation, 3 runs (2 atoms, 4 steps): from 10 s (5,324 k-points) to 28 s (2,916 k-points, spin-polarised) on 4 vCPUs, summing to 58 s.", "r²SCAN single point with band energies (2 atoms, 1,024 k-points, bands at 190 k-points): 4 s on 4 vCPUs (Intel Xeon).", "Together these used 5.0 vCPU-minutes."]}}